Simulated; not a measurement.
{"material": "amorphous La₀.₈Be₀.₂O₁.₄ on GaN", "family": "amorphous insulators on GaN and silicon carbide", "design": {"channel": "GaN", "host": "La", "guest": "Be", "share": 0.2, "nitrogen": 0}, "what": "one cell of amorphous La₀.₈Be₀.₂O₁.₄", "formula": "Be8La32O56", "method": "Quenched from the melt with the learned potential PET-MAD, which also gave the vibrations, and relaxed with its cell in r²SCAN (our DFT code). The gap with vibrations is from one snapshot, so its difference from the gap at rest is noisy. A gap is at Γ. It passes over one filled level for every 20 anions, and up to as many empty ones that are spread over fewer than ten atoms. The optical permittivity is from r²SCAN in VASP.", "check_against_measurements": {"summary": "Barriers for holes were compared with 18 photoemission values from three groups, mostly of simple oxides on GaN. A change of insulator within one group's values was 0.63 eV off, against 1.03 eV for predicting no change, but among the metal oxides alone it was hardly better than predicting no change. Barriers for electrons failed the same check (1.6 eV off, no better than no change), and oxynitrides, the interface's own dipole and the other properties are unchecked.", "properties": {"barrier for holes": {"bar": "missed, with an error in a change of 0.63 eV, where 0.5 was allowed and predicting no change gives 1.03", "least_change_taken_as_resolved": "0.65 eV"}}, "failed": {"barrier for electrons": "an error in a change of 1.63 eV, against a bar of 0.50 and 1.60 for predicting no change"}}, "known_limit": "Against 12 measured cases on GaN and SiC, ten of this method's conduction edges were within about 0.8 eV, as often high as low. MgO's was about 3 eV too low, and that of an oxide of Al and Ti 1.5 eV too high. So a change in the barrier for electrons between insulators was no better than predicting none.", "caveats": ["By our own rule, a cell is partly crystallised if its cations' strongest Bragg peak is over half a perfect crystal's. Glassy ones have 0.15 to 0.4 of it, and some lie between.", "The hybrid's gaps of these glasses can miss those of real films by about 2 eV either way. Silica's is 9.9 eV against a measured 8.9 (Afanas'ev and Stesmans, 2000), and MgO's barriers on GaN are 2.3 eV for holes and 0.1 for electrons, against a measured 1.2 and 2.8 (Supardan and colleagues, 2019)."], "quench_ps": 13.8, "partly_crystallised": false, "density_g_cm3": 5.879, "optical_permittivity_zz": 4.156, "gap_ev": {"r2scan": 3.95, "hse06": 4.977, "dielectric_dependent_pbe0": 5.637, "dielectric_dependent_pbe0_with_vibrations": 5.346}, "cations": {"Be": {"anions_around": 3.625, "median_bond_angstrom": 1.644}, "La": {"anions_around": 6.5, "median_bond_angstrom": 2.483}}, "largest_force_left_ev_angstrom": 0.563, "structure_from_learned_potential": {"lattice_angstrom": [[11.607, 0.0, 0.0], [0.0, 11.607, 0.0], [0.0, 0.0, 11.607]], "sites_fractional": [["La", 0.0581, 0.7655, 0.8816], ["La", 0.7754, 0.248, 0.274], ["O", 0.615, 0.6985, 0.891], ["Be", 0.3377, 0.2668, 0.1228], ["O", 0.2901, 0.0997, 0.7671], ["O", 0.4486, 0.9945, 0.1593], ["O", 0.7836, 0.5497, 0.0199], ["La", 0.5454, 0.5306, 0.9944], ["O", 0.405, 0.5109, 0.8412], ["La", 0.495, 0.0674, 0.7659], ["O", 0.5138, 0.921, 0.8935], ["O", 0.9456, 0.1547, 0.6915], ["La", 0.973, 0.0225, 0.0699], ["La", 0.4661, 0.738, 0.7588], ["O", 0.5662, 0.4164, 0.4978], ["O", 0.8041, 0.9632, 0.9427], ["O", 0.434, 0.3515, 0.0792], ["O", 0.7213, 0.4464, 0.2992], ["O", 0.7318, 0.3929, 0.7624], ["La", 0.4761, 0.776, 0.2101], ["Be", 0.4561, 0.3527, 0.5236], ["O", 0.8459, 0.9136, 0.5259], ["La", 0.6359, 0.0374, 0.046], ["O", 0.1616, 0.9611, 0.1332], ["La", 0.6605, 0.5857, 0.4442], ["O", 0.3377, 0.0308, 0.4352], ["La", 0.1223, 0.7466, 0.1893], ["O", 0.9591, 0.1991, 0.9744], ["O", 0.1225, 0.3047, 0.4636], ["La", 0.7563, 0.6059, 0.7393], ["Be", 0.2936, 0.7168, 0.9467], ["La", 0.7952, 0.9002, 0.3133], ["La", 0.7822, 0.7594, 0.0062], ["La", 0.6713, 0.2503, 0.5829], ["O", 0.3219, 0.2533, 0.2538], ["O", 0.1877, 0.6809, 0.0152], ["O", 0.4445, 0.9025, 0.641], ["La", 0.1101, 0.2933, 0.2498], ["O", 0.2253, 0.3323, 0.7323], ["O", 0.0626, 0.9798, 0.8711], ["O", 0.2597, 0.7493, 0.8153], ["La", 0.2035, 0.9222, 0.6768], ["La", 0.1724, 0.9775, 0.3452], ["La", 0.9674, 0.4037, 0.5998], ["O", 0.3314, 0.4002, 0.516], ["O", 0.8606, 0.5755, 0.572], ["O", 0.9692, 0.8015, 0.0659], ["La", 0.8537, 0.3675, 0.945], ["O", 0.4815, 0.6368, 0.376], ["O", 0.6076, 0.2118, 0.1626], ["O", 0.289, 0.8039, 0.2815], ["O", 0.986, 0.4032, 0.8025], ["O", 0.1264, 0.5276, 0.5209], ["La", 0.3171, 0.0174, 0.0218], ["La", 0.6429, 0.9135, 0.5525], ["La", 0.2574, 0.5305, 0.692], ["O", 0.2497, 0.2167, 0.0328], ["O", 0.759, 0.7064, 0.2992], ["O", 0.4706, 0.2181, 0.5224], ["O", 0.0169, 0.1315, 0.2991], ["O", 0.029, 0.8315, 0.6869], ["Be", 0.2063, 0.416, 0.4615], ["La", 0.8601, 0.5474, 0.2154], ["La", 0.3764, 0.7853, 0.4689], ["La", 0.4179, 0.4563, 0.2927], ["La", 0.9427, 0.1083, 0.4933], ["O", 0.6156, 0.8352, 0.079], ["O", 0.6928, 0.1115, 0.4172], ["O", 0.4132, 0.7503, 0.9925], ["O", 0.2105, 0.4722, 0.3282], ["O", 0.4721, 0.5789, 0.1581], ["O", 0.9296, 0.3619, 0.1779], ["O", 0.629, 0.3363, 0.9576], ["O", 0.564, 0.8938, 0.3717], ["O", 0.5354, 0.2731, 0.7529], ["La", 0.4902, 0.0979, 0.3322], ["Be", 0.5347, 0.8096, 0.9681], ["Be", 0.1197, 0.55, 0.3872], ["La", 0.8734, 0.969, 0.7591], ["O", 0.8493, 0.2903, 0.484], ["O", 0.1813, 0.819, 0.502], ["O", 0.6385, 0.7173, 0.6207], ["O", 0.1248, 0.0556, 0.5447], ["O", 0.9937, 0.8678, 0.3322], ["O", 0.3761, 0.648, 0.6094], ["La", 0.0864, 0.1989, 0.8254], ["Be", 0.5441, 0.2655, 0.0511], ["O", 0.4843, 0.1555, 0.9665], ["Be", 0.6292, 0.3334, 0.8228], ["La", 0.3699, 0.3108, 0.8744], ["La", 0.9893, 0.7506, 0.5061], ["La", 0.2716, 0.1959, 0.5631], ["O", 0.0287, 0.6179, 0.327], ["O", 0.8626, 0.7437, 0.8245], ["O", 0.6835, 0.059, 0.6848], ["O", 0.7969, 0.0427, 0.1788]]}, "structure_after_r2scan": {"lattice_angstrom": [[11.502, 0.426, -0.436], [0.426, 11.169, -0.448], [-0.436, -0.448, 11.951]], "sites_fractional": [["La", 0.0854, 0.7497, 0.8743], ["La", 0.8186, 0.2411, 0.2884], ["O", 0.6382, 0.7078, 0.8969], ["Be", 0.3557, 0.2768, 0.0948], ["O", 0.2784, 0.0763, 0.818], ["O", 0.4625, 0.9792, 0.1633], ["O", 0.7924, 0.5337, 0.0026], ["La", 0.5748, 0.537, 0.9792], ["O", 0.394, 0.5786, 0.8344], ["La", 0.4761, 0.098, 0.7975], ["O", 0.5174, 0.9229, 0.9189], ["O", 0.8986, 0.1631, 0.7094], ["La", 0.9674, 0.0287, 0.0799], ["La", 0.4817, 0.7621, 0.7637], ["O", 0.5668, 0.4012, 0.4771], ["O", 0.7956, 0.9617, 0.9667], ["O", 0.4401, 0.3922, 0.065], ["O", 0.7266, 0.4385, 0.3216], ["O", 0.6671, 0.4012, 0.7571], ["La", 0.4909, 0.7618, 0.2129], ["Be", 0.4539, 0.3501, 0.5036], ["O", 0.8525, 0.8999, 0.5956], ["La", 0.6278, 0.0454, 0.0675], ["O", 0.1701, 0.034, 0.1251], ["La", 0.6645, 0.5886, 0.4674], ["O", 0.2997, 0.0328, 0.4076], ["La", 0.1615, 0.64, 0.1618], ["O", 0.9549, 0.1767, 0.9581], ["O", 0.1502, 0.2903, 0.432], ["La", 0.7801, 0.5979, 0.7491], ["Be", 0.3354, 0.682, 0.9271], ["La", 0.7556, 0.9035, 0.3136], ["La", 0.8166, 0.7565, 0.0113], ["La", 0.6807, 0.2495, 0.5882], ["O", 0.3647, 0.2546, 0.2246], ["O", 0.2274, 0.6091, 0.9756], ["O", 0.4385, 0.9371, 0.6483], ["La", 0.1347, 0.2684, 0.2162], ["O", 0.1796, 0.3533, 0.7162], ["O", 0.0573, 0.9554, 0.8284], ["O", 0.284, 0.803, 0.8652], ["La", 0.2104, 0.8997, 0.6825], ["La", 0.1336, 0.9507, 0.315], ["La", 0.9865, 0.3984, 0.5935], ["O", 0.33, 0.4103, 0.5055], ["O", 0.8575, 0.5674, 0.574], ["O", 0.0203, 0.786, 0.073], ["La", 0.8314, 0.3399, 0.9074], ["O", 0.4801, 0.6323, 0.3633], ["O", 0.6227, 0.2544, 0.1572], ["O", 0.2754, 0.7781, 0.2504], ["O", 0.9236, 0.4358, 0.7781], ["O", 0.1079, 0.5259, 0.4849], ["La", 0.3208, 0.9953, 0.0098], ["La", 0.6354, 0.9256, 0.5679], ["La", 0.2554, 0.5538, 0.6495], ["O", 0.2281, 0.2924, 0.0326], ["O", 0.7733, 0.7053, 0.3646], ["O", 0.4717, 0.2117, 0.5192], ["O", 0.0103, 0.1271, 0.2797], ["O", 0.1059, 0.7073, 0.6815], ["Be", 0.2097, 0.4132, 0.4277], ["La", 0.8235, 0.5442, 0.214], ["La", 0.3657, 0.7975, 0.4511], ["La", 0.517, 0.4226, 0.261], ["La", 0.9369, 0.0697, 0.5233], ["O", 0.6484, 0.8263, 0.1035], ["O", 0.7133, 0.0742, 0.4455], ["O", 0.4475, 0.7278, 0.0131], ["O", 0.1948, 0.468, 0.3011], ["O", 0.6012, 0.5727, 0.1643], ["O", 0.9335, 0.3616, 0.1948], ["O", 0.6229, 0.3079, 0.9374], ["O", 0.5411, 0.8907, 0.386], ["O", 0.4518, 0.3053, 0.774], ["La", 0.456, 0.0964, 0.3316], ["Be", 0.5602, 0.8034, 0.9875], ["Be", 0.0951, 0.5419, 0.3559], ["La", 0.8496, 0.9828, 0.7872], ["O", 0.8582, 0.2722, 0.4944], ["O", 0.1617, 0.8407, 0.4855], ["O", 0.6321, 0.724, 0.6332], ["O", 0.1203, 0.0892, 0.619], ["O", 0.9447, 0.905, 0.3787], ["O", 0.3485, 0.7102, 0.6143], ["La", 0.0885, 0.1733, 0.8114], ["Be", 0.5433, 0.2822, 0.0393], ["O", 0.4524, 0.1741, 0.0034], ["Be", 0.5758, 0.3364, 0.8139], ["La", 0.2988, 0.3989, 0.8943], ["La", 0.9759, 0.7324, 0.4971], ["La", 0.2701, 0.202, 0.5621], ["O", 0.0132, 0.6305, 0.2952], ["O", 0.8805, 0.7531, 0.8341], ["O", 0.657, 0.0816, 0.706], ["O", 0.7957, 0.0428, 0.1918]]}, "run_times": ["r²SCAN and HSE06 on the channel's crystal in our DFT code (4 atoms): 11 s on 16 vCPUs (Intel Xeon).", "melt, quench and vibrations of the glass with PET-MAD, 6 runs (96 atoms): 1,559 to 2,398 s each on 4 vCPUs (AMD EPYC).", "r²SCAN relaxation of the glass in our DFT code, 6 runs (96 atoms): 263 to 1,312 s each on 16 vCPUs (Intel Xeon).", "levels of the glass in our DFT code, once with HSE06 and twice with dielectric-dependent PBE0, 6 runs (96 atoms): 370 to 572 s each on 16 vCPUs (Intel Xeon).", "melt and quench of the insulator on the channel with PET-MAD, 10 runs (285 atoms): 829 to 1,765 s each on 16 vCPUs (AMD EPYC, Intel Xeon).", "r²SCAN relaxation of the stack in our DFT code, 10 runs (375 atoms): 429 to 1,520 s each on 16 vCPUs (Intel Xeon)."]}